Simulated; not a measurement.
{"formula": "CdO", "space_group": "P6_3mc", "property": "Seebeck coefficient against doping and temperature", "of": {"carriers": "electrons"}, "method": {"name": "Boltzmann equation at a constant relaxation time, on r²SCAN's bands with spin–orbit coupling", "program": "The DFT code and BoltzTraP2 26.3.1", "known_error": "In our tests on 18 doped crystals with gaps under 1 eV in r²SCAN, it missed 76 measured coefficients by 24 μV/K in the median, and nine in ten by under 100."}, "notes": ["BoltzTraP2 interpolated the bands from 150 k-points that symmetry leaves distinct, and misses further points near the edges by about 1 meV.", "The undoped values hang on the gap, and the coefficient above all on the assumption that electrons and holes have the same relaxation time.", "Each mass is that of one parabolic band with as many electrons and the same conductivity or Seebeck coefficient. Those are of the electrons alone, and count the undoped crystal's own among them.", "The values without an axis are for grains of all orientations side by side.", "While one sign of carrier conducts, the coefficient depends on how the relaxation time changes with energy, and not on its length. The second set of values has scattering in proportion to the density of states, which in doped crystals missed measurements by more, nearly always falling short, and sometimes had the wrong sign.", "Doping only moves the Fermi level in the static crystal's bands, which is crude at 10²¹ per cm³. Phonon drag and polarons are left out, and whether the crystal can be so doped or so heated isn't calculated.", "The remaining notes are on the crystal's structure and ground state.", "The gap of an oxide of Zn, Cd, In or tetravalent Sn in r²SCAN is often half the real one."], "caution": "Some of these results are doubtful; see the notes after them.", "structure": {"cell": {"a": 3.652, "c": 5.626}, "sites": [["Cd", "2b", "1/3", "2/3", 0], ["O", "2b", "1/3", "2/3", 0.3947]], "relaxed_in": "r²SCAN", "starting_structure": "a calculated one from the Open Quantum Materials Database"}, "values": {"net_doping_per_cm3": [1e+18, 1e+19, 1e+20, 1e+21], "seebeck_coefficient_microvolt_per_K": {"300 K": [-159, -61, null, null], "600 K": [-136, -113, null, null], "900 K": [-109, -117, -73, null]}, "seebeck_coefficient_with_scattering_by_density_of_states_microvolt_per_K": {"300 K": [-92, -13, null, null], "600 K": [-88, -40, null, null], "900 K": [-67, -53, -12, null]}, "seebeck_coefficient_by_axis_microvolt_per_K": {"a": {"300 K": [-157, -59, null, null], "600 K": [-131, -110, null, null], "900 K": [-104, -112, -71, null]}, "c": {"300 K": [-167, -65, null, null], "600 K": [-150, -121, null, null], "900 K": [-124, -128, -77, null]}}, "conductivity_over_relaxation_time_1e18_per_ohm_m_s": {"300 K": [0.34, 2.1, null, null], "600 K": [0.91, 2.1, null, null], "900 K": [2.3, 2.8, 11, null]}, "conductivity_over_relaxation_time_by_axis_1e18_per_ohm_m_s": {"a": {"300 K": [0.38, 2.3, null, null], "600 K": [1.0, 2.2, null, null], "900 K": [2.4, 3.0, 11, null]}, "c": {"300 K": [0.25, 1.8, null, null], "600 K": [0.72, 1.7, null, null], "900 K": [1.9, 2.4, 10, null]}}, "undoped_seebeck_coefficient_microvolt_per_K": {"300 K": -231, "600 K": -133, "900 K": -108}, "undoped_seebeck_coefficient_with_scattering_by_density_of_states_microvolt_per_K": {"300 K": -201, "600 K": -96, "900 K": -69}, "undoped_seebeck_coefficient_by_axis_microvolt_per_K": {"a": {"300 K": -225, "600 K": -127, "900 K": -102}, "c": {"300 K": -248, "600 K": -148, "900 K": -123}}, "undoped_conductivity_over_relaxation_time_1e18_per_ohm_m_s": {"300 K": 0.082, "600 K": 0.83, "900 K": 2.2}, "undoped_conductivity_over_relaxation_time_by_axis_1e18_per_ohm_m_s": {"a": {"300 K": 0.093, "600 K": 0.91, "900 K": 2.4}, "c": {"300 K": 0.058, "600 K": 0.65, "900 K": 1.8}}, "undoped_carriers_of_each_sign_per_cm3": {"300 K": 2.2e+17, "600 K": 3.3e+18, "900 K": 1.2e+19}, "fermi_level_above_the_conduction_band_bottom_eV": {"300 K": [0.04, 0.18, null, null], "600 K": [0.07, 0.16, null, null], "900 K": [0.14, 0.18, 0.48, null]}, "conductivity_mass_in_electron_masses": {"300 K": [0.087, 0.13, null, null], "600 K": [0.12, 0.14, null, null], "900 K": [0.16, 0.17, 0.26, null]}, "seebeck_mass_in_electron_masses": {"300 K": [0.069, 0.096, null, null], "600 K": [0.09, 0.1, null, null], "900 K": [0.12, 0.12, 0.18, null]}, "highest_power_factor_over_relaxation_time_1e10_W_per_m_K2_s": {"300 K": 0.89, "600 K": 2.8, "900 K": 5.8}, "doping_at_that_power_factor_per_cm3": {"300 K": 2e+18, "600 K": 3e+19, "900 K": 1e+20}, "seebeck_coefficient_at_that_power_factor_microvolt_per_K": {"300 K": -122, "600 K": -83, "900 K": -74}, "with_a_coefficient_of_at_least_100_microvolt_per_K": {"highest_power_factor_over_relaxation_time_1e10_W_per_m_K2_s": {"600 K": 2.7, "900 K": 5.5}, "doping_at_that_power_factor_per_cm3": {"600 K": 1e+19, "900 K": 4e+19}, "seebeck_coefficient_at_that_power_factor_microvolt_per_K": {"600 K": -100, "900 K": -100}}, "gap_of_these_bands_eV": 0.15}, "ground_state": {"method": "r²SCAN", "program": "dft", "energy_above_hull_meV_per_atom": 78, "magnetic_order": "none"}, "notes_on_the_results": {"notes": ["The undoped crystal's own electrons and holes change the coefficient by 10 μV/K or more up to 10¹⁸ per cm³ at 600 K and up to 10¹⁹ at 900 K, and the second set's often at heavier doping and lower temperature too. Those values hang on the gap, and on giving electrons and holes the same relaxation time. r²SCAN usually makes a gap too narrow. HSE06 gives these bands a gap of 1.10 eV.", "The bands have a gap of 0.15 eV, against a gap of 0.18 eV without spin–orbit coupling.", "Within 0.3 eV of their bottom, the conduction bands have minima at Γ (one valley).", "A null Seebeck coefficient at one doping is where the Fermi level would lie over 0.5 eV beyond the gap, which wasn't calculated.", "The highest power factor is sought among the dopings of 10¹⁷ to 10²¹ per cm³ that give the coefficient the carriers' own sign, and leave the Fermi level within 0.5 eV of the gap. At 600 and 900 K its coefficient is under 100 μV/K in size, so the carriers' own conduction of heat would leave a poor thermoelectric.", "The remaining notes are on the crystal's structure and ground state.", "The crystal's relaxation began in space group Cmc2_1 with 4 atoms in the primitive cell, and ended within 0.03 Å of the higher symmetry of space group P6_3mc.", "Started from a learned potential's guess instead, DFT relaxes the crystal into another form, with space group P6_3/mmc and 15.32 Å³ per atom, which is 30 meV per atom lower.", "The crystal lies 78 meV per atom above another structure of this formula, a measured one (COD 9006671) in space group Fm-3m."]}, "run_times": {"this_property": ["r²SCAN+SOC single point with band energies (4 atoms, 288 k-points, bands at 111 k-points): 6 s on 16 vCPUs (AMD EPYC).", "r²SCAN+SOC single point with band energies, 3 runs (4 atoms, 288 k-points): from 11 s (bands at 36 k-points) to 13 s (bands at 9 k-points) on 4 vCPUs, summing to 36 s.", "BoltzTraP2, band interpolation and Boltzmann transport (4 atoms, 12 bands, 150 irreducible k-points): 36 s on 4 vCPUs (Intel Xeon).", "BoltzTraP2, band interpolation and search for valleys (4 atoms, 12 bands, 150 irreducible k-points): 37 s on 4 vCPUs (Intel Xeon).", "Together these used 8.9 vCPU-minutes."]}}